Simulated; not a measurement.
{"formula": "KPuSnCl6", "space_group": "P4_2nm", "property": "Mössbauer parameters", "of": {"nucleus": "119Sn"}, "method": {"name": "r²SCAN", "program": "dft", "known_error": "In our tests its isomer shifts missed 27 measured ones by 0.12 mm/s on average, and its splittings were typically a quarter off, and too large for tin(II)."}, "notes": ["The parameters are for atoms at rest. Velocities are for the γ ray of 23.87 keV. They are calculated without the U, on the structure and in the magnetic order that r²SCAN+U gave. The splitting has the sign of eQVzz, for the excited level's tabulated quadrupole moment Q of −132 mb (Stone, IAEA, INDC(NDS)-0833, 2021).", "The hyperfine field rests on the calculated magnetic order, leaves out its orbital and dipolar parts, and isn't given as a value. At Sb in Pd₂MnSb it was 15% too large (Phys. Rev. C 13, OSTI 7362589).", "The isomer shift is against CaSnO₃ or SnO₂, from the density at the nucleus by a straight line that is fitted to the measured shifts of 27 sites. How well it ranks similar crystals hasn't been tested.", "Spin–orbit coupling is left out, which can move the gradients at and beside Pu and Sn. In our tests it moved some heavy elements' by next to nothing, and Bi's in Bi₂Se₃ by over half.", "The gradients are those of the magnetic state, whose order, uneven filling of the orbitals or slight distortion can give a site a gradient or an asymmetry that the structure's symmetry forbids.", "The remaining notes are on the crystal's structure and ground state.", "With spin–orbit coupling a gap in r²SCAN+U is usually too narrow, so it needn't be nearer the real one than the gap without.", "r²SCAN+U can choose the wrong magnetic order, or give one to a crystal that really has none."], "caution": "The crystal's structure or ground state is in some doubt; see the notes after the results.", "values": {"sites": {"Sn": {"isomer_shift_mm_per_s": 4.37, "quadrupole_splitting_mm_per_s": 0.14, "Vzz_1e21_V_per_m2": -1.7, "asymmetry": 0.16, "Vzz_axis": "along c", "contact_hyperfine_field_T": null}}}, "structure": {"cell": {"a": 6.73, "c": 13.192}, "sites": [["K", "2a", 0, 0, 0], ["Pu", "2a", 0, 0, 0.3343], ["Sn", "2a", 0, 0, 0.6687], ["Cl", "4c", 0.1815, 0.1815, 0.4942], ["Cl", "4c", 0.2009, 0.2009, 0.1855], ["Cl", "4c", 0.21, 0.21, 0.8209]], "relaxed_in": "r²SCAN+U (U = 1 eV on Pu)", "starting_structure": "a calculated one from the Alexandria database"}, "ground_state": {"method": "r²SCAN+U", "program": "dft", "energy_above_hull_meV_per_atom": 53, "magnetic_order": "ferromagnetic", "kind_of_order_is_decided_in_this_method": false}, "notes_on_the_results": {"notes": ["At Sn the calculation gives a contact hyperfine field of −8.1 T, counted as positive along the crystal's net spin moment.", "By Löwdin's projections, Sn's valence shell holds 1.94 s and 1.23 p electrons, of which the p orbital along the axis of Vzz holds 0.43 electrons, and the two across it 0.40 each on average. These counts move charge from anions to cations, so they compare only between sites with like neighbours, and to about 0.03 electron. In our tests an imbalance of under 0.2 electron followed the gradient poorly. In a few test crystals an s electron was worth about +3.6 mm/s of shift, and a p electron −0.4.", "The remaining notes are on the crystal's structure and ground state.", "The ground state's moments on plutonium are the spins alone, without the orbital moments that spin–orbit coupling brings. The real moments on plutonium, and their order, may be quite different, or they may vanish.", "The magnetic order is undecided, since the lowest states are too close to rank with confidence.", "The electrons with a U may settle in several states, and this is the lowest that a search found in this cell."]}, "run_times": {"this_property": ["r²SCAN single point (18 atoms, 16 k-points, spin-polarised): 1.8 min on 4 vCPUs (Intel Xeon).", "r²SCAN single point, 2 runs (18 atoms, 64 k-points, spin-polarised): 26 to 28 s each on 16 vCPUs (AMD EPYC).", "r²SCAN single point with electric field gradients (18 atoms, 64 k-points, spin-polarised): 24 s on 16 vCPUs (AMD EPYC).", "Together these used 28 vCPU-minutes."]}}